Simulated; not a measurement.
{"formula": "Mg2Co3Ga4", "space_group": "Fmmm", "property": "Bader charges", "method": {"name": "r²SCAN, with Bader's analysis of the density", "program": "our DFT code", "known_error": "In our tests on over 100 crystals, our DFT code's and VASP's mean charges of an element differed by 0.01 e in the median, and by about 0.3 e at most, in perchlorates, where our DFT code's match a calculation with all the electrons."}, "notes": ["Sites are numbered by element in the order of the structure's list, and are given only where an element's atoms differ by 0.05 e or more.", "A Bader charge is not an oxidation state: in a salt it's usually smaller, and in an alloy it also counts how the atoms share the space.", "Our own script averages the atoms' charges, and gives any maximum of the density on a bond between two like atoms of a non-metal or metalloid to those atoms.", "Electrons between the atoms, as in an electride, count as an atom's unless the density has a maximum there.", "The remaining notes are on the crystal's structure and ground state.", "r²SCAN puts the magnetic metals Cr, Fe and Co too low in energy beside many of their compounds, so one that has been made can seem unstable, most of all where that element is among its competing phases.", "r²SCAN can give a metal moments that are too large, or that the real one lacks, and can choose the wrong order."], "caution": "The crystal's structure or ground state is in some doubt; see the notes after the results.", "structure": {"cell": {"a": 5.09, "b": 8.416, "c": 12.391}, "sites": [["Mg", "8i", 0, 0, 0.3847], ["Co", "4a", 0, 0, 0], ["Co", "8e", 0.25, 0.25, 0], ["Ga", "16m", 0, 0.1634, 0.1671]], "relaxed_in": "r²SCAN", "starting_structure": "a calculated one from the Alexandria database"}, "values": {"mean_charges_e": {"Mg": 1.6, "Co": -0.59, "Ga": -0.36}, "charges_of_unlike_sites_e": {"Co1": -0.53, "Co2": -0.61}, "mean_basin_volumes_Å3": {"Mg": 5.9, "Co": 15.4, "Ga": 18.7}}, "ground_state": {"method": "r²SCAN", "program": "our DFT code", "energy_above_hull_meV_per_atom": 67, "magnetic_order": "antiferromagnetic"}, "notes_on_the_results": {"notes": ["The remaining notes are on the crystal's structure and ground state.", "Against the structure on which the magnetic orders were first compared, the lowest one's relaxation strains the crystal by up to 1.8% and shifts atoms by up to 0.07 Å."]}, "run_times": {"this_property": ["Our DFT code, r²SCAN single point with Bader charges (18 atoms, 336 k-points, spin-polarised): 43 s on 16 vCPUs (AMD EPYC)."]}}